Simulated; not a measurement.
{"property": "capture of carriers at a defect's level", "host": "β-Ga₂O₃", "formula": "Ga2O3", "space_group": "C2/m", "defect": "C on a site of O next to Ti on a site of Ga", "symbol": "C_O–Ti_Ga", "level": "(0/-1)", "lies_on": "site 2 of Ga's 2 kinds (6 O at a mean 2.00 Å in the crystal) and site 3 of O's 3 kinds (3 Ga at a mean 1.87 Å in the crystal)", "method": "Every value is calculated by DFT, and not measured, in our plane-wave PAW DFT code. Each is under its method's name: the screened hybrid HSE06; DD-r²SCAN, which is r²SCAN with a share of 1/ε∞ = 0.265 of unscreened exact exchange; the middle-range hybrid HISS; or plain r²SCAN, whose gap is too narrow. The cell has 170 sites, on r²SCAN's lattice, with one mean-value k-point and smooth cutoffs centred on 510 eV (HSE06 and HISS) and 540 eV (DD-r²SCAN and r²SCAN). Each charge's start came from a search of many sites, shapes and spins in r²SCAN and HSE06, on an earlier build. HSE06 relaxed those starts. To find two states that a downhill path joins, one charge's structure is then given the other charge and relaxed. Each method relaxed both states at those spins, and followed each along the line through the minima, with closed shells kept unpolarised. Lower electronic states were searched for at both minima's structures, and not at the other points. The points take a looser SCF tolerance than the default, which moved a test's energy by under 0.2 meV. Where the carrier leaves its orbital on the defect, the difference of the two curves is extended as a straight line. Levels have Kumagai and Oba's correction (Phys. Rev. B 89, 195205), and count from that method's own band edges. The ions beyond the cell are added, as a second vibration that a point charge displaces, to the relaxation energies, Huang–Rhys factors, light, barriers and cross-sections. Cross-sections follow Alkauskas, Yan and Van de Walle (Phys. Rev. B 90, 075202), on each method's anharmonic curves. All take HSE06's electron–phonon coupling with the bands within 26 meV of the edge, uncorrected for the cell's charge, and a point charge's Sommerfeld factor at HSE06's harmonic mean mass. That analysis is by our own code. There is no spin–orbit coupling, dispersion term, vibrational entropy or narrowing of the gap by vibrations.", "lab_check": {"result": "This kind missed most of the marks that were set before it was compared with measurements. Only its levels passed. The figures are HSE06's, mostly for Si, Ge and GaN, and no gate oxide or silicon nitride was checked.", "levels": "Passed in HSE06 and DD-r²SCAN, and missed in the other two. 55 of 57 were found, and missed by 0.13 eV on average (10% of the gap), and by up to 0.67. DD-r²SCAN's missed by 0.13, HISS's by 0.18 and r²SCAN's by 0.28. Differences within a host missed by 0.14 eV, which is 90% of their mean size, though those over 0.2 eV had the right sign in 93% of pairs. The only three in oxides (Ga₂O₃ and ZnO) were all about 0.4 eV too shallow (34 to 71% of their depth). HSE06's gaps of GaN and AlN are 8% too narrow, and the other hybrids' 5 to 16% too wide. Oxides' gaps may be further off.", "relaxation_energies": "Missed. 20 were too large by 0.17 eV on average (53% of the measured mean), as an offset and not a factor, and the other hybrids' were larger still. In GaN about 0.07 eV of that comes from how the measured ones are defined. Changes within a host were good to 28%, and those over 0.1 eV had the right sign in 96% of pairs. Ten phonon energies were 37% too low, largely as they leave out the ions beyond the cell.", "light": "Missed. All 16 energies were too low, by 0.45 eV on average (17%; DD-r²SCAN's missed by 12% and HISS's by 11%) and by up to 1.3 in ZnO, though changes over 0.2 eV within a host all had the right sign. Ten widths in GaN were within 11% on average, but their order was unreliable.", "cross_sections": "Missed badly. 30 of 44 got a value. The 16 that release under three times their relaxation energy were off by a median factor of 10, and by up to 10⁵. The other 14 were off by a median factor of about 6,000, and by up to 10¹⁰ or more, nearly all too low, as were all 7 at attractive centres.", "barriers": "Missed. The cross-sections' own had a value for only 11, which missed by 0.02 eV on average, or as much as their size. Of the 16 classical barriers on the curves, 8 were under 0.1 eV, and the rest were 0.12 to 2.3 eV. So a high barrier or a small cross-section here doesn't show that the real capture is slow."}, "known_error": "A random sample, of 69 levels of 25 defects, was repeated in HSE06 in a cell about twice as large, at one k-point. In gaps over 2 eV the levels moved by 0.3% of the gap on average, the relaxation energies by 1.5% of their mean and the barriers by 5% of theirs. In narrower gaps those were 1.3%, 7% and 27%, the last mostly in a few cases. Cross-sections typically moved under twofold, but at worst by over 10⁵ (in Ge). By the later, fuller set of those repeats, about one in nine distances between the minima, and one in seven Huang–Rhys factors, moved by 10% or more. Searching 26 crossings in all coordinates changed their barriers by about 20% of their mean, and lowered 5 by over 0.1 eV. In a small cell, VASP's HSE06 repeated 172 sums of the two relaxation energies to 0.3% of their mean in the wider gaps, and to 0.5% in the narrower. In one more it ended in another electronic state, and was 55% higher. A barrier that rests on an extended curve is rough. Searching 61 defects again, with three times the random moves, found a lower state at 7 of their 183 stable charges (4%).", "definitions": "Q is the mass-weighted distance along the straight line from the higher charge's minimum (x = 0) to the lower's (x = 1). A charge's relaxation energy is its energy at the other's structure above its own minimum. Its phonon energy is from the cell's curvature along Q about that minimum, and its Huang–Rhys factor counts the phonons in its relaxation. A barrier on the curves is the least classical energy at which the two states meet, with the carrier at its band's edge. Tunnelling or a crossing off the line can make a real activation energy far lower, and a repulsive centre's field adds to it. Marcus's is (released − λ)²/4λ, for the mean relaxation energy λ, where the two are within twofold. A capture is inverted if it releases more than the final charge's relaxation energy. Light's energies are vertical ones, between the level and that band's edge. They're given where they lie in the gap and both charges keep the carrier on the defect, and don't show that it glows. A width is at half height, for a Gaussian. It takes one vibration along the line for all those in the cell, and so is narrower than they would give wherever soft and stiff ones both take part. A cross-section is for direct capture by many phonons alone, into one final structure, and is the coefficient over √(3kT/m), with the density-of-states mass. It leaves out capture through excited or hydrogen-like states, other vibrations, Auger capture and light, so a real one can be far larger. The carrier is taken to be in its band, though many oxides trap holes by themselves. A host's atom between the sites, with an empty site beside it, has sometimes just swung aside by about 1 Å, with its bonds whole. A small v is a vacancy.", "notes_with_values_in_HSE06_unless_they_name_another_method": ["In this host HSE06 traps a hole with no defect, about 0.24 eV from its band's edge. So a defect binds one only by as much as its level is deeper than that.", "Some of these results are doubtful; see the notes after them."], "band_gap_eV": {"HSE06": 4.21, "DD-r²SCAN": 5.54, "HISS": 5.39, "r²SCAN": 3.02}, "level_above_valence_band_eV": {"HSE06": 3.57, "DD-r²SCAN": 4.41, "HISS": 4.31, "r²SCAN": 2.77}, "distance_between_the_minima_u½Å": {"HSE06": 1.64, "DD-r²SCAN": 1.62, "HISS": 1.59, "r²SCAN": 1.65}, "longest_move_of_an_atom_Å": {"HSE06": 0.13, "DD-r²SCAN": 0.13, "HISS": 0.13, "r²SCAN": 0.13}, "part_of_each_relaxation_energy_from_ions_beyond_the_cell_eV": 0.3, "states": [{"charge": 0, "net_spin_μB": 1, "structure_in_HSE06": "One C lies on a 3-fold site of O, with 2 Ga at 1.90 Å and 1 Ti at 1.91 Å. One Ti lies on a 6-fold site of Ga, with 1 C at 1.91 Å and 5 O at 1.91 to 2.14 Å. Those two atoms are 1.91 Å apart.", "relaxation_energy_eV": {"HSE06": 1.04, "DD-r²SCAN": 1.08, "HISS": 1.11, "r²SCAN": 0.97}, "phonon_energy_meV": {"HSE06": 48, "DD-r²SCAN": 50, "HISS": 51, "r²SCAN": 46}, "Huang_Rhys_factor": {"HSE06": 19.0, "DD-r²SCAN": 19.0, "HISS": 20.0, "r²SCAN": 19.0}}, {"charge": -1, "net_spin_μB": 0, "structure_in_HSE06": "One C lies on a 3-fold site of O, with 1 Ti at 1.79 Å and 2 Ga at 1.86 Å. One Ti lies on a 6-fold site of Ga, with 1 C at 1.79 Å and 5 O at 2.01 to 2.23 Å. Those two atoms are 1.79 Å apart.", "relaxation_energy_eV": {"HSE06": 1.04, "DD-r²SCAN": 1.11, "HISS": 1.13, "r²SCAN": 0.92}, "phonon_energy_meV": {"HSE06": 49, "DD-r²SCAN": 52, "HISS": 53, "r²SCAN": 46}, "Huang_Rhys_factor": {"HSE06": 19.0, "DD-r²SCAN": 19.0, "HISS": 19.0, "r²SCAN": 17.0}}], "electron_capture": {"reaction": "C_O–Ti_Ga(0) + e⁻ → C_O–Ti_Ga(-1)", "centre": "neutral", "energy_released_eV": {"HSE06": 0.63, "DD-r²SCAN": 1.14, "HISS": 1.08, "r²SCAN": 0.25}, "barrier_on_the_curves_eV": {"HSE06": 0.04, "DD-r²SCAN": 0.0, "HISS": 0.0}, "Marcus's_barrier_eV": {"HSE06": 0.04, "DD-r²SCAN": 0.0, "HISS": 0.0, "r²SCAN": 0.13}, "absorbed_light_that_frees_the_carrier_eV": {"HSE06": 1.67, "DD-r²SCAN": 2.22, "HISS": 2.19, "r²SCAN": 1.22}, "doubts_on_the_cross_section": "With the coupling at C_O–Ti_Ga(0) instead, HSE06 gives 8.4e-15 cm².", "direct_multiphonon_cross_section_at_300_K_cm²": {"HSE06": 4.5e-16, "DD-r²SCAN": 1.9e-15, "HISS": 1.7e-15, "r²SCAN": 1.5e-17}, "its_range_among_the_hybrids_in_decades": 0.6, "in_HSE06": {"coupling_eV_per_u½Å": 0.026, "coupling_taken_at": "C_O–Ti_Ga(-1)", "Sommerfeld_factor_at_300_K": 1.0, "coefficient_at_300_K_cm³_per_s": 1e-08, "cross_section_cm²": {"150 K": 5.5e-16, "450 K": 4.1e-16}, "its_activation_energy_near_300_K_eV": -0.01}}, "hole_capture": {"reaction": "C_O–Ti_Ga(-1) + h⁺ → C_O–Ti_Ga(0)", "centre": "attractive", "energy_released_eV": {"HSE06": 3.57, "DD-r²SCAN": 4.41, "HISS": 4.31, "r²SCAN": 2.77}, "barrier_on_the_curves_eV": {"DD-r²SCAN": "over 2.5", "HISS": "over 2.5"}, "Marcus's_barrier_eV": {"HSE06": 1.55, "DD-r²SCAN": "over 2.5", "HISS": 2.27, "r²SCAN": 0.88}, "emitted_light_eV": {"HSE06": 2.54, "DD-r²SCAN": 3.32, "HISS": 3.2, "r²SCAN": 1.8}, "its_width_at_0_K_eV": {"HSE06": 0.57, "DD-r²SCAN": 0.59, "HISS": 0.6, "r²SCAN": 0.55}, "absorbed_light_that_frees_the_carrier_eV": {"DD-r²SCAN": 5.51}, "doubts_on_the_cross_section": "In HSE06 the capture releases over three times its relaxation energy, where one vibration gives far too little, and other routes usually take over. An attractive centre often captures much faster through its hydrogen-like states.", "direct_multiphonon_cross_section_at_300_K_cm²": {"HSE06": "under 1e-24", "DD-r²SCAN": "under 1e-24", "HISS": "under 1e-24", "r²SCAN": 5.1e-23}, "in_HSE06": {"coupling_eV_per_u½Å": 0.0018, "coupling_taken_at": "C_O–Ti_Ga(0)", "Sommerfeld_factor_at_300_K": 28.0}}, "agreement_between_methods": {"the_level_lies": {"in the gap's upper half": "HSE06, DD-r²SCAN, HISS and r²SCAN"}, "the_lower_barrier_on_the_curves_is": {"the electron's": "HSE06, DD-r²SCAN, HISS and r²SCAN"}, "the_electron's_capture_is": {"not inverted": "HSE06, HISS and r²SCAN", "inverted": "DD-r²SCAN"}, "the_hole's_capture_is": {"inverted": "HSE06, DD-r²SCAN, HISS and r²SCAN"}, "range_of_λ_among_the_hybrids_as_percent_of_its_mean": 8}, "atoms_in_HSE06": {"orbital_that_takes_the_carrier": "By Löwdin's projections at x = 0.5 and one k-point, which can make like atoms differ, it has 51% on C1 (mostly p) and 27% on Ti1 (mostly d), and 1% on the half of the atoms that is furthest from the defect.", "bonds_and_near_distances_that_change_most_Å_from_0_to_-1": ["O3–Ti1 2.087 → 2.234", "C1–Ti1 1.915 → 1.785", "O1–Ti1 1.915 → 2.007", "O2–Ti1 1.915 → 2.007", "Ga4–O1 2.001 → 1.949", "O2–Ga3 2.000 → 1.949"], "columns": "atom | place at x = 0, in Å from the defect's middle | move to x = 1, in Å | moments at x = 0 and 1, in μB | Bader charges likewise", "nearest_atoms": ["C1 | -0.95 0.00 -0.08 | 0.02 0.00 -0.08 | 0.56 0.00 | -1.26 -1.54", "Ti1 | 0.95 0.00 0.08 | -0.12 0.00 0.04 | 0.16 0.00 | 2.27 2.09", "Ga1 | -1.99 1.54 -0.44 | 0.03 -0.03 -0.01 | 0.04 0.00 | 1.80 1.77", "Ga2 | -1.99 -1.54 -0.45 | 0.03 0.03 -0.01 | 0.04 0.00 | 1.80 1.77", "O1 | 1.31 1.53 -1.02 | 0.05 0.04 0.01 | 0.02 0.00 | -1.31 -1.34", "O2 | 1.31 -1.53 -1.02 | 0.05 -0.04 0.01 | 0.02 0.00 | -1.31 -1.34", "O3 | 2.88 0.00 0.88 | 0.03 0.00 0.04 | 0.01 0.00 | -1.36 -1.37", "O4 | 0.80 1.53 1.57 | 0.00 0.02 0.02 | 0.01 0.00 | -1.35 -1.36", "O5 | 0.80 -1.53 1.57 | 0.00 -0.03 0.02 | 0.01 0.00 | -1.35 -1.36", "O6 | -1.56 0.00 2.53 | -0.03 0.00 0.12 | 0.05 0.00 | -1.33 -1.34", "O7 | -0.20 0.00 -3.01 | 0.02 0.00 -0.09 | 0.02 0.00 | -1.34 -1.34", "Ga3 | 0.91 -3.07 0.18 | 0.01 0.01 -0.02 | 0.00 0.00 | 2.05 2.05", "Ga4 | 0.91 3.07 0.18 | 0.01 -0.01 -0.02 | 0.00 0.00 | 2.05 2.05"]}, "curves_in_HSE06": {"columns": "x | Q in u½Å | the cell's energy in eV above its own minimum, of C_O–Ti_Ga(0) | of C_O–Ti_Ga(-1). Brackets mark a point that the curve leaves out, as one charge's electrons are changing their state there or before it, and a dash one that wasn't obtained.", "points": ["-1.89 | -3.09 | 2.566 | –", "-1.38 | -2.26 | 1.398 | (3.095)", "-0.90 | -1.48 | 0.599 | (2.271)", "-0.44 | -0.71 | 0.139 | 1.446", "0.00 | 0.00 | 0.000 | 0.744", "0.25 | 0.41 | 0.046 | 0.425", "0.50 | 0.82 | 0.185 | 0.191", "0.75 | 1.23 | 0.416 | 0.048", "1.00 | 1.64 | 0.740 | 0.000", "1.43 | 2.34 | 1.507 | 0.142", "1.88 | 3.08 | 2.598 | 0.601", "2.34 | 3.83 | 3.995 | 1.400", "2.82 | 4.62 | (5.712) | 2.596"]}, "host_crystal": {"primitive_cell_Å": ["0.0000 3.0398 0.0000", "-1.3888 0.0000 5.6410", "6.1283 -1.5199 0.0022"], "supercell_matrix": [[-2, -2, -1], [-4, 1, 0], [1, -1, -2]], "nearest_image_Å": 12.6, "means_over_directions_in_r²SCAN": {"optical_permittivity": 3.78, "static_permittivity": 11.0, "mean_longitudinal_optical_phonon_meV": 80}, "masses_of_one_band_and_valley_in_HSE06": {"electron": {"density_of_states": 0.27, "harmonic_mean": 0.27}, "hole": {"density_of_states": 3.7, "harmonic_mean": 3.6}}}, "notes_on_the_results": {"notes_with_values_in_HSE06_unless_they_name_another_method": ["C_O–Ti_Ga(0) is never the lowest charge (a negative U), by at least 0.08 eV: +1 and -1 are equal at 3.23 eV from the valence band's edge, though their lowest states and its own aren't all on one kind of site.", "This C_O–Ti_Ga(-1) lies 0.42 eV above the lowest that was found at that charge, which lies on site 2 of Ga's 2 kinds (6 O at a mean 2.00 Å in the crystal) and site 2 of O's 3 kinds (4 Ga at a mean 2.01 Å in the crystal). The level between the two charges' lowest states, which needs a change of site, is at 3.15 eV from the valence band's edge.", "At the other charge's structure C_O–Ti_Ga(-1) has a lower electronic state than the one whose values are given: by 0.08 eV in HISS (net spin 0 μB)."]}, "run_times": ["HSE06 relaxation and search for lower electronic states in our DFT code, 4 runs (170 atoms): 24 to 41 s each on one H100.", "HSE06 in our DFT code: both charges' relaxations, the points of both curves, and the searches for lower electronic states (170 atoms): 257 s on one H100.", "HSE06 relaxation of the perfect supercell, and band edges in the primitive cell, in our DFT code (170 atoms): 19 s on one H200.", "HSE06 electron–phonon couplings with the band edges in our DFT code (170 atoms): 169 s on one H100.", "DD-r²SCAN in our DFT code: both charges' relaxations, the points of both curves, and the searches for lower electronic states (170 atoms): 347 s on one H100.", "DD-r²SCAN relaxation of the perfect supercell, and band edges in the primitive cell, in our DFT code (170 atoms): 17 s on one H200.", "HISS in our DFT code: both charges' relaxations, the points of both curves, and the searches for lower electronic states (170 atoms): 383 s on one H100.", "HISS relaxation of the perfect supercell, and band edges in the primitive cell, in our DFT code (170 atoms): 51 s on one H200.", "r²SCAN in our DFT code: both charges' relaxations, the points of both curves, and the searches for lower electronic states (170 atoms): 984 s on 32 vCPUs (Intel Xeon 6975P-C).", "r²SCAN relaxation of the perfect supercell, and band edges in the primitive cell, in our DFT code (170 atoms): 20 s on 32 vCPUs (AMD EPYC)."]}